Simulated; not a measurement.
{"formula": "LaNi9Zn2", "space_group": "P4/mbm", "property": "plasma frequency and Fermi velocity", "method": {"name": "r²SCAN", "program": "The DFT code and BoltzTraP2 26.3.1", "known_error": "In our tests on 28 metals, its plasma frequencies missed the measured ones by 13% in the median and were mostly too high, most of all in the magnets Fe and FeSn, at 1.7 and 2.6 times the measured."}, "notes": ["BoltzTraP2 interpolated the bands from 1134 irreducible k-points. The sums over the Fermi surface are at 300 K, without spin–orbit coupling. The plasma frequency is Drude's, unscreened. All electrons are taken to have one mean free path λ, which isn't calculated. Correlations that make electrons heavier are left out.", "These are the figures of the magnetic order that is given, and can change much with that order.", "The remaining notes are on the crystal's structure and ground state.", "r²SCAN can give a metal moments that are too large, or that the real one lacks, and can choose the wrong order."], "structure": {"cell": {"a": 8.069, "c": 4.735}, "sites": [["La", "2a", 0, 0, 0], ["Ni", "2c", 0, 0.5, 0.5], ["Ni", "8j", 0.0674, 0.2139, 0.5], ["Ni", "8k", 0.1774, 0.6774, 0.2449], ["Zn", "4g", 0.3841, 0.8841, 0]], "relaxed_in": "r²SCAN", "starting_structure": "a calculated one from the Alexandria database"}, "values": {"plasma_frequency_eV": 3.28, "rms_fermi_velocity_1e5_m_per_s": 2.48, "resistivity_times_mean_free_path_1e-16_ohm_m2": 16.1, "lowest_plasma_frequency_eV": 2.99, "highest_plasma_frequency_eV": 3.8, "resistivity_times_mean_free_path_along_best_axis_1e-16_ohm_m2": 12.4, "resistivity_times_mean_free_path_along_worst_axis_1e-16_ohm_m2": 18.8, "spin_polarisation_of_current_percent": 66}, "ground_state": {"method": "r²SCAN", "program": "dft", "energy_above_hull_meV_per_atom": 25, "magnetic_order": "ferromagnetic"}, "notes_on_the_results": {"notes": ["The plasma frequency is 2.99 eV in the ab plane and 3.80 along c, with a root mean square of 3.28.", "The resistivity times λ is 18.8 × 10⁻¹⁶ Ω m² in the ab plane and 12.4 along c, with a harmonic mean of 16.1.", "The mean plasma frequency is 2.99 eV for the majority spin and 1.36 eV for the minority spin, which add in squares. In these sums the two spins have 0.18 and 0.68 states per eV and atom, with root-mean-square velocities of 4.97 and 1.15 × 10⁵ m/s. With one relaxation time, the current's spin polarisation is 66%, in favour of the majority spin."]}, "run_times": {"this_property": ["r²SCAN single point with band energies, 20 runs (24 atoms, 300 k-points, spin-polarised): from 69 s (bands at 36 k-points) to 3.1 min (bands at 160 k-points) on 16 vCPUs (Intel Xeon), summing to 46 min.", "BoltzTraP2, band interpolation and Boltzmann transport, 5 runs (24 atoms): from 5 s (30 bands, 36 irreducible k-points) to 22 s (33 bands, 1,134 irreducible k-points) on 4 vCPUs (AMD EPYC), summing to 58 s.", "Together these used 12 vCPU-hours."]}}